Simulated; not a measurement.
{"step": "CH3CH* → CH2CH* + H*", "face": "hexagonal MoSi₂(10-11)", "about": "Part of a network of reactions for the thermal atomic layer deposition of MoSi2 on itself. The slab was cut from the crystal at rev-vdW-DF2's lattice (a = 4.612, c = 6.600 Å), and is 6.8 Å thick, with its lowest 45% of atoms held and Si outermost. In rev-vdW-DF2 it had the lowest surface energy, by only 0.7%, of 24 endings of 6 low-index faces that aren't polar, each in its smallest cell, at chemical potentials midway between those of the film's equilibria with its two neighbouring solids. In rev-vdW-DF2's tests of this slab with Cl, CO and an adatom, a finer k-mesh than the energies' moved an energy of adsorption by up to 0.02 eV (1.5%), a wider cell (where the site was the same) by 0.02 eV (1.3%), and more held layers by 0.03 eV (2.0%), where the percentages are of those energies' mean size. The solid MoSi2 of a cycle's reactions is the usual form, against which this one's static energy is +0.028 eV an atom in rev-vdW-DF2. The film is taken to be this form of the crystal, though it may grow in another, or be amorphous.", "method": "Plane-wave PAW DFT in our DFT code. rev-vdW-DF2 made the structures and vibrations, from starts that learned potentials proposed, and r²SCAN+rVV10, optB88-vdW and RPBE are single points on those structures. optB88-vdW is close kin to rev-vdW-DF2, so their agreement shows little, and RPBE has no dispersion, so it binds large fragments too weakly. A star marks what is adsorbed. Each fragment is alone in its cell on a clean face, where a film that grows is crowded and rough. Energies are electronic, with no zero-point energy unless they say so. The slab is Mo18Si42, with its lowest 27 atoms held, in a cell of 1.07 nm² by 22.5 Å, with a dipole correction. Its k-mesh is 2×2 shifted for structures and 3×3 for energies, which are extrapolated from a Gaussian smearing of 0.2 eV. Each energy had a search for lower electronic states. rev-vdW-DF2's also tested for a magnet, and the other methods have spin only where it found one. Wavenumbers are with the slab held still, so by the reduced mass the stretch of a bond to one of its atoms is too low, by up to about half where that atom is much the lighter. Reactants and products are each at their lowest found, and apart, from runs that aren't among those timed here. Atoms count as bonded within 1.22 times the sum of their covalent radii plus 0.1 Å, and hollows of different stacking aren't told apart.", "search": "The learned potential PET-MAD began 18 scans and 40 guesses with the bonds half made, and refined the lowest, which it also tried at 24 other places. Another learned potential climbed from 32 copies of the lowest tops. DFT tried 2 of the lowest paths, and a lower one may exist. Moves between sites and conformers are taken to be faster than the step. One calculator jumped between all these structures, which is the likely cause of any warning on its trajectory's energy.", "known_errors": ["Against 15 barriers of small molecules on Ru, Rh, Ir and NiAl, derived from measurements (three are those of functionals that match molecular beams, one of them RPBE), the mean absolute error was 0.41 eV (46% of the mean size) in rev-vdW-DF2, 0.50 (55%) in r²SCAN+rVV10, 0.35 (39%) in optB88-vdW and 0.16 (18%) in RPBE. On average rev-vdW-DF2 put the 7 from the gas 0.56 eV (77%) too low, the 5 splittings on the surface 0.29 eV (31%) too low and the 3 recombinations 0.28 eV (22%) too high. In rev-vdW-DF2, 29 differences between them of over 0.2 eV (0.87 on average) were 58% off, and 86% had the right sign. So rev-vdW-DF2 missed our pass mark (0.2 eV and 25%, with differences under 50% off and 85% right in sign). RPBE met it. Trends between faces are barely tested. No measured case had a halogen, a precursor or a large ligand, or was on Mo or a silicide.", "A random 162 steps were searched again on PET-MAD alone, about three times as hard and from another seed. In rev-vdW-DF2 its top was over 0.1 eV lower (about 14% of a typical barrier) in 24, and that much higher in 11. Only 10 of the lower ones were converged saddles that lead to the products, and those were at most 0.5 eV lower.", "As a test of the program alone, VASP made r²SCAN+rVV10 single points on the same structures for 1099 steps of smaller fragments without spin. Its barriers differed from our DFT code's by a mean 0.004 eV (0.6% of their mean size), and by at most 0.03."], "outcome": "The top is a saddle that was converged on DFT's forces, with a negative curvature along its mode. DFT relaxations from its two sides gave the structures before and after it. Those could stop at 0.05 eV/Å, so either may be a shelf and no true minimum.", "top_above_the_reactants_eV": {"rev-vdW-DF2": 0.87, "r²SCAN+rVV10": 0.87, "optB88-vdW": 0.91, "RPBE": 1.21, "range": "0.34 eV, 35% of their mean size (0.04 eV without RPBE)"}, "reaction_energy_eV": {"rev-vdW-DF2": 0.07, "r²SCAN+rVV10": 0.03, "optB88-vdW": 0.09, "RPBE": 0.41, "range": "0.38 eV, 253% of their mean size (0.06 eV without RPBE)", "signs": "too near zero to tell"}, "rates": {"about": "By transition-state theory, at kT/h over the highest in free energy of the top and the two sides, with no tunnelling, diffusion or count of equivalent paths. Where two fragments meet, a constant is per site, and is to be multiplied by both coverages. The adsorbate's atoms vibrate harmonically on a rigid slab, with imaginary modes and those under 50 cm⁻¹ raised to that, which understates the entropy of what is loosely bound.", "°C": [200, 300, 400], "forward": {"rev-vdW-DF2_zero_point_change_to_the_top_eV": -0.14, "rev-vdW-DF2_prefactor_over_the_top_at_300_°C_per_s": "2.4e+12", "log10_rate_constant_per_s": {"rev-vdW-DF2": [4.7, 6.0, 7.0], "r²SCAN+rVV10": [4.6, 6.0, 7.0], "optB88-vdW": [4.2, 5.7, 6.7], "RPBE": [1.0, 3.0, 4.5], "range": [3.7, 3.0, 2.5], "range_without_RPBE": [0.5, 0.3, 0.3]}}, "backward": {"rev-vdW-DF2_zero_point_change_to_the_top_eV": -0.03, "rev-vdW-DF2_prefactor_over_the_top_at_300_°C_per_s": "7.3e+12", "log10_rate_constant_per_s": {"rev-vdW-DF2": [4.7, 6.1, 7.2], "r²SCAN+rVV10": [4.3, 5.8, 6.9], "optB88-vdW": [4.4, 5.9, 7.0], "RPBE": [4.7, 6.1, 7.2], "range": [0.4, 0.3, 0.3], "range_without_RPBE": [0.4, 0.3, 0.3]}}}, "in_rev-vdW-DF2": {"apart": {"CH3CH*": "C to 2 Si", "CH2CH*": "C to 1 Mo and 1 Si; C to 1 Mo", "H*": "H to 1 Mo and 1 Si"}, "along_the_path": {"before": {"eV_against_the_top_on_the_structures_mesh": -0.12, "parting_C3–H4_Å": 1.19, "bonded": "C to 1 Mo and 1 Si; C to 1 Mo; H to 1 Mo"}, "top": {"eV_against_the_top_on_the_structures_mesh": 0.0, "parting_C3–H4_Å": 1.59, "bonded": "C to 1 Mo and 1 Si; C to 1 Mo; H to 1 Mo and 1 Si"}, "after": {"eV_against_the_top_on_the_structures_mesh": -0.15, "parting_C3–H4_Å": 2.37, "bonded": "C to 1 Mo and 1 Si; C to 1 Mo; H to 1 Mo and 1 Si"}}, "at_the_top": {"bonds_to_the_slab_Å": {"C1–Si(s)": [1.87], "C1–Mo(s)": [2.37], "C3–Mo(s)": [2.55], "H4–Si(s)": [1.78], "H4–Mo(s)": [1.87]}, "own_bonds_Å": {"C1–H2": 1.1, "C1–C3": 1.4, "C3–H5": 1.1, "C3–H6": 1.09}, "bader_charge_e": -1.11, "bader_charges_e": {"C1": -0.85, "H2": 0.04, "C3": -0.09, "H4": -0.31, "H5": 0.05, "H6": 0.05}, "work_function_eV": {"clean": 5.07, "with_it": 4.54}, "d_band_centre_of_the_bonded_atoms_when_clean_eV": -0.1, "largest_move_of_a_slab_atom_Å": 0.54, "wavenumbers_cm-1": "494i 161 299 301 427 526 565 798 908 1013 1105 1216 1300 1366 1449 2985 2991 3077", "structure_Å": "C1 0.00 0.00 0.81; H2 0.62 -0.88 0.99; C3 0.42 1.19 1.44; H4 1.31 2.08 0.47; H5 1.28 1.15 2.11; H6 -0.30 1.98 1.66; Mo(s) 0.88 1.13 -1.08; Si(s) -1.69 -0.37 0.11; Si(s) 1.99 3.67 0.05"}}, "run_times": ["a search for a fragment's poses with the learned potential PET-MAD (66 atoms): 132 s on 16 vCPUs (Intel Xeon).", "a search for a step's saddles with the learned potential PET-MAD (66 atoms): 412 s on 16 vCPUs (AMD EPYC).", "rev-vdW-DF2 search for a saddle and its ends in our DFT code, with the learned potential PET-MAD choosing the steps (66 atoms): 326 s on 16 vCPUs (AMD EPYC).", "rev-vdW-DF2 relaxation of a slab in our DFT code (60 atoms): 35 s on 16 vCPUs (Intel Xeon).", "rev-vdW-DF2 single point on a slab in our DFT code, with a search for lower electronic states, 3 runs (60 to 66 atoms): 17 to 202 s each on 16 vCPUs (AMD EPYC).", "r²SCAN+rVV10 single point on a slab in our DFT code, with a search for lower electronic states, 2 runs (60 to 66 atoms): 61 s each on 16 vCPUs (AMD EPYC).", "optB88-vdW single point on a slab in our DFT code, with a search for lower electronic states, 2 runs (60 to 66 atoms): 23 to 101 s each on 16 vCPUs (AMD EPYC, Intel Xeon).", "RPBE single point on a slab in our DFT code, with a search for lower electronic states, 2 runs (60 to 66 atoms): 22 to 34 s each on 16 vCPUs (AMD EPYC, Intel Xeon).", "searches for saddles and their ends with a learned potential, and not DFT (66 atoms): 20 s on one shared H100.", "rev-vdW-DF2 force constants of an adsorbate by finite differences in our DFT code (66 atoms): 269 s on 16 vCPUs (AMD EPYC)."]}